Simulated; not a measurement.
{"formula": "Sr2PdIrO6", "space_group": "C2/m", "property": "Mössbauer parameters", "of": {"nucleus": "193Ir"}, "method": {"name": "r²SCAN", "program": "dft", "known_error": "These runs use the DFT code's usual PAW data, as the ground state did."}, "notes": ["The hyperfine field rests on the calculated magnetic order, leaves out its orbital and dipolar parts, which can be as large, and isn't given as a value. It has hardly been tested at this nucleus, and may be several times off.", "Spin–orbit coupling is left out, which can move the gradients at and beside Ir. In our tests it moved some heavy elements' by next to nothing, and Bi's in Bi₂Se₃ by over half.", "The gradients are those of the magnetic state, whose order, uneven filling of the orbitals or slight distortion can give a site a gradient or an asymmetry that the structure's symmetry forbids.", "The gradient at Ir depends on how its open d shell is filled, which spin–orbit coupling, left out here, can change. In our tests on four salts of Fe with nearly degenerate d orbitals, the splittings were mostly 1.6 to 3 times too large.", "The remaining notes are on the crystal's structure and ground state.", "With spin–orbit coupling a gap in r²SCAN is usually too narrow, so it needn't be nearer the real one than the gap without.", "The magnetic orders were compared without spin–orbit coupling, which is strong on Ir, and can change which is lowest.", "r²SCAN can choose the wrong magnetic order, or give one to a crystal that really has none."], "caution": "The crystal's structure or ground state is in some doubt; see the notes after the results.", "values": {"sites": {"Ir": {"isomer_shift_mm_per_s": 0.66, "quadrupole_splitting_mm_per_s": -3.06, "Vzz_1e21_V_per_m2": -19.7, "asymmetry": 0.18, "Vzz_axis": "towards a neighbouring O", "contact_hyperfine_field_T": null}}}, "structure": {"cell": {"a": 10.557, "b": 5.388, "c": 5.042, "beta": 109.39}, "sites": [["Sr", "4i", 0.2284, 0, 0.7118], ["Pd", "2a", 0, 0, 0], ["Ir", "2d", 0, 0.5, 0.5], ["O", "4i", 0.326, 0, 0.2273], ["O", "8j", 0.0723, 0.2485, 0.3083]], "relaxed_in": "r²SCAN", "starting_structure": "a calculated one from the Alexandria database"}, "ground_state": {"method": "r²SCAN", "program": "dft", "energy_above_hull_meV_per_atom": 29, "magnetic_order": "antiferromagnetic"}, "notes_on_the_results": {"notes": ["The parameters are for atoms at rest. Velocities are for the γ ray of 73 keV. The splitting has the sign of eQVzz, for the ground level's tabulated quadrupole moment Q of +751 mb (Stone, IAEA, INDC(NDS)-0833, 2021).", "At Ir the calculation gives a contact hyperfine field of size 84.2 T.", "By Löwdin's projections in the DFT code, Ir's d orbitals hold 6.59 electrons, and dxy + dx²−y² − (dxz + dyz)/2 − dz² is +0.08, with z along the axis of Vzz. These counts move charge from anions to cations, so they compare only between sites with like neighbours, and to about 0.03 electron. A positive imbalance makes Vzz more positive, but uneven p orbitals, which aren't counted, often outweigh it.", "The isomer shift is against Ir metal, from the density at the nucleus by a straight line that is fitted to the measured shifts of 7 sites. So few sites make the known error itself unsure, and five of them are complex ions, which we calculated in salts of our own choice.", "The remaining notes are on the crystal's structure and ground state.", "Without a U, the gap in r²SCAN of a compound with moments on an open d shell can be several times too narrow."]}, "run_times": {"this_property": ["r²SCAN single point with electric field gradients (20 atoms, 375 k-points, spin-polarised): 52 s on 16 vCPUs (Intel Xeon).", "r²SCAN single point (20 atoms, 375 k-points, spin-polarised): 83 s on 16 vCPUs (AMD EPYC).", "Together these used 36 vCPU-minutes."]}}